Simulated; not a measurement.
{"formula": "ZrI2", "space_group": "P2_1/m", "property": "self-trapping of a carrier as a small polaron", "of": {"carrier": "hole"}, "method": {"name": "r²SCAN+rVV10 supercell at one k-point, searched from several distortions in PBEsol, with the carrier's self-interaction avoided by taking its energy from an orbital of the distorted, neutral cell and its forces from a run with a twentieth of it, and corrected for the cell's size", "program": "VASP 6.6.1, with our DFT code for the permittivities, and pydefect 0.10.1 for the correction", "known_error": "In 34 cases in oxides and halides, of which only three were free holes, it agreed with measurement on whether a carrier traps itself."}, "notes": ["A starting distortion around a single atom was calculated for Zr and I.", "Only a few of the crystal's bonds and sites were distorted, so a trap elsewhere isn't ruled out.", "The values leave out spin–orbit coupling."], "caution": "The crystal's structure or ground state is in some doubt; see the notes after the results.", "structure": {"cell": {"a": 6.863, "b": 3.75, "c": 15.07, "beta": 95.69}, "sites": [["Zr", "2e", 0.1866, 0.25, 0.497], ["Zr", "2e", 0.6877, 0.25, 0.0034], ["I", "2e", 0.1032, 0.25, 0.1092], ["I", "2e", 0.3877, 0.25, 0.8533], ["I", "2e", 0.5547, 0.25, 0.3908], ["I", "2e", 0.9494, 0.25, 0.6466]], "relaxed_in": "r²SCAN+rVV10", "starting_structure": "a measured one from the Crystallography Open Database"}, "values": {"trapping_energy_eV": 0.0}, "ground_state": {"method": "r²SCAN+rVV10", "program": "our DFT code", "energy_above_hull_meV_per_atom": 0, "magnetic_order": "none"}, "notes_on_the_results": {"notes": ["The supercell has 48 atoms, and its images lie 10.2 Å apart. In that cell, at one mean-value k-point, away from Γ, VASP relaxed four starting distortions with PBEsol, in which none bound the hole, and then the likeliest of them with r²SCAN+rVV10. In r²SCAN+rVV10, at that k-point, the undistorted cell's highest filled orbital is 81% on Zr and 19% on I, counting only what lies within spheres about the atoms.", "No self-trapped hole was found. Held on and around one Zr (one with 6 I neighbours), it costs 0.33 eV more than a free hole at the valence-band top, and is on the verge of spreading out. So the trapping energy is given as 0. A large polaron, wider than the cell, isn't ruled out.", "The remaining notes are on the crystal's structure and ground state.", "In r²SCAN+rVV10, a gap as narrow as this crystal's is often half the real one, or less."]}, "run_times": {"this_property": ["Our DFT code, r²SCAN single point, 2 runs (12 atoms): 16 s (24 k-points) and 30 s (100 k-points) on 4 vCPUs (AMD EPYC).", "Our DFT code, r²SCAN single point with band energies (12 atoms, 60 k-points, bands at 126 k-points): 21 s on 16 vCPUs (AMD EPYC).", "Our DFT code, r²SCAN single point with band energies, 2 runs (12 atoms, 60 k-points): 29 s (bands at 24 k-points) and 29 s (bands at 15 k-points) on 4 vCPUs (AMD EPYC).", "Our DFT code, r²SCAN DFPT permittivity and Born charges with their ground state (12 atoms, 24 k-points): 4.2 min on 16 vCPUs (AMD EPYC).", "Our DFT code, r²SCAN DFPT Γ-point phonons with their ground state (12 atoms, 24 k-points): 13 min on 16 vCPUs (AMD EPYC).", "pydefect, finite-size charge corrections, 2 runs: 4 s each on 4 vCPUs."]}}